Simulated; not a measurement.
{"material": "amorphous Al₇₈B₁₃Si₉ oxynitride with 10% N", "family": "silicate glasses and oxynitrides", "design": {"base": "Al", "second": "B", "second_percent": 13, "third": "Si", "third_percent": 9, "fourth": null, "fourth_percent": 0, "nitrogen": 10}, "nominal_atomic_percent": {"Al": 31.56, "B": 5.26, "N": 5.95, "O": 53.58, "Si": 3.64}, "method": "One cell of this glass, which learned potentials quenched from the melt and DFT then relaxed. One cell's values scatter about the glass's. Springs kept the hot anions from pairing. So fast a quench leaves more disorder than a real glass has, and the composition may really crystallise or unmix. VASP then calculated the cells in r²SCAN+rVV10 at one k-point, without spin. A cell counts as relaxed if no force is over 0.15 eV/Å. A learned potential proposes how the ions follow a strain or a field, and directions in which it slides are pinned. That can leave one cell's modulus a fifth too high. The moduli are Voigt's averages, an upper bound. Neighbours are counted within 1.32 times the cation's usual distance to its three nearest anions, and their means are over the cations. The mean bond length averages each kind of bond's median. The formation energy is from the elements' crystals and molecules, whose runs had their own cutoff and k-meshes, with no correction. The electrons' responses are plain r²SCAN's. The spectrum is of independent electrons on a finer mesh, with the empty bands raised by HSE06's shift. Tauc's line is fitted where α is 30,000 to 200,000 per cm, and no gap is given where it ends well below the cells' lowest transitions. The index is at 633 nm, from ε∞ in a finite field, with that spectrum's dispersion.", "check_against_measurements": {"summary": "Against measurements on dense films and bulk glasses of oxides and oxynitrides, this method's mean error, and its root-mean-square error in a change, were: density 1% low and 5% (45 cases); Young's modulus 18% low and 21% (29 cases); index 1% high and 3% (34 cases); dielectric constant κ 3% low and 37% (76 cases); Tauc gap 13% low and 23% (31 cases, and 1 with no value). Over amorphous materials of all sorts, they were 1% high and 2% for 50 bond lengths, and 1% high and 13% for 53 coordination numbers. No formation energy or thermal conductivity was compared.", "properties": {"density": {"bar": "met", "least_change_taken_as_resolved": "12%"}, "Young's modulus": {"bar": "missed, with an error in a change of 21% (23% among films), against a bar of 11% and 64% for predicting no change", "least_change_taken_as_resolved": "26%"}, "refractive index": {"bar": "missed, with an error in a change of 4.1% among films, against a bar of 3.5% and 19% for predicting no change", "least_change_taken_as_resolved": "7%"}, "dielectric constant κ": {"bar": "missed, with an error in a change of 37% (45% among films), against a bar of 15% and 90% for predicting no change", "least_change_taken_as_resolved": "57%"}, "Tauc gap": {"bar": "missed, with an error in a change of 23%, against a bar of 9% and 39% for predicting no change", "least_change_taken_as_resolved": "26%"}, "mean bond length": {"bar": "missed, with an error in a change of 2.7% among films, against a bar of 2% and 22% for predicting no change", "least_change_taken_as_resolved": "4%"}, "mean coordination number": {"bar": "missed, with an error in a change of 13% (15% among films), against a bar of 10% and 69% for predicting no change", "least_change_taken_as_resolved": "17%"}}}, "atoms_in_the_cell": {"Al": 33, "B": 5, "N": 6, "O": 54, "Si": 3}, "density_g_per_cm3": 3.121, "youngs_modulus_gpa": 166.026, "mean_coordination": 4.512, "mean_bond_length_angstrom": 1.788, "formation_energy_ev_per_atom": -2.909, "bulk_modulus_gpa": 130.943, "shear_modulus_gpa": 64.417, "failures": [], "structure_from_the_learned_potential": {"cubic_cell_side_angstrom": 10.186, "positions_angstrom": {"Al": [[5.541, 3.782, 7.907], [0.003, 9.723, 0.337], [10.032, 8.744, 3.629], [7.539, 8.814, 8.741], [3.658, 9.094, 3.632], [2.217, 9.226, 8.716], [2.739, 3.837, 6.326], [1.026, 1.002, 2.627], [8.496, 0.474, 6.751], [9.02, 2.604, 0.856], [4.718, 9.347, 0.987], [5.279, 5.279, 5.163], [4.482, 8.606, 6.345], [3.669, 1.683, 2.146], [1.736, 7.677, 1.841], [8.183, 5.729, 8.23], [0.884, 1.35, 5.289], [9.624, 2.811, 7.78], [9.608, 5.64, 1.113], [6.722, 9.601, 3.667], [1.932, 4.653, 1.273], [3.782, 6.454, 7.835], [7.902, 8.176, 1.632], [4.803, 0.67, 8.724], [0.301, 3.992, 3.511], [0.188, 5.212, 6.39], [4.427, 6.518, 1.95], [7.223, 5.249, 2.512], [3.707, 4.409, 3.248], [6.306, 2.225, 1.782], [7.812, 4.303, 5.482], [1.688, 2.08, 9.808], [0.691, 6.575, 9.289]], "B": [[7.475, 1.56, 4.419], [7.043, 1.495, 9.093], [2.694, 4.597, 8.781], [9.647, 8.011, 6.887], [6.273, 7.152, 6.792]], "N": [[8.422, 6.503, 2.047], [1.124, 6.256, 0.929], [3.766, 4.386, 7.826], [4.985, 6.681, 6.34], [3.563, 8.176, 1.982], [8.854, 9.012, 7.433]], "O": [[7.426, 6.431, 6.766], [0.157, 8.092, 5.634], [0.708, 2.352, 3.85], [8.796, 4.323, 7.168], [10.028, 3.974, 1.721], [4.641, 6.628, 9.412], [6.848, 1.188, 3.204], [1.768, 5.969, 5.825], [8.326, 8.903, 3.279], [5.207, 9.173, 4.498], [3.841, 4.129, 5.017], [3.127, 1.718, 8.514], [8.551, 9.045, 0.191], [0.57, 0.023, 4.192], [2.209, 3.84, 9.806], [9.602, 4.813, 4.816], [7.434, 1.892, 0.237], [9.801, 1.123, 1.492], [7.527, 0.42, 5.233], [1.318, 0.376, 9.701], [4.722, 2.988, 2.641], [10.105, 2.657, 9.484], [3.896, 9.593, 9.621], [1.128, 7.4, 3.573], [9.394, 5.512, 9.542], [2.934, 0.474, 3.182], [3.194, 8.104, 7.626], [6.188, 4.055, 6.322], [4.559, 5.973, 3.594], [9.904, 6.71, 7.473], [7.49, 3.591, 1.89], [6.506, 0.085, 9.066], [2.918, 8.389, 5.09], [7.987, 2.718, 4.727], [0.908, 8.287, 9.445], [6.611, 4.814, 8.978], [1.742, 10.113, 7.134], [1.061, 3.802, 7.033], [2.508, 2.011, 5.881], [2.157, 5.86, 8.587], [1.923, 4.51, 3.102], [5.749, 2.207, 8.695], [0.651, 9.1, 1.91], [6.858, 5.18, 4.227], [4.378, 0.254, 6.943], [2.128, 2.091, 1.412], [9.861, 1.577, 6.496], [7.265, 7.126, 9.36], [6.193, 8.453, 7.278], [4.979, 0.949, 1.227], [8.043, 1.657, 8.056], [6.23, 8.836, 1.875], [3.615, 5.059, 1.466], [5.997, 5.956, 1.266]], "Si": [[6.072, 6.113, 9.826], [2.912, 0.984, 7.064], [1.622, 7.406, 5.14]]}}, "structure_relaxed_by_dft": {"cubic_cell_side_angstrom": 10.169, "positions_angstrom": {"Al": [[5.532, 3.775, 7.898], [10.166, 9.717, 0.334], [10.01, 8.696, 3.631], [7.52, 8.803, 8.718], [3.653, 9.078, 3.626], [2.195, 9.223, 8.678], [2.731, 3.86, 6.303], [1.012, 0.975, 2.633], [8.481, 0.475, 6.735], [9.001, 2.599, 0.863], [4.712, 9.332, 0.969], [5.28, 5.277, 5.158], [4.482, 8.601, 6.328], [3.656, 1.676, 2.142], [1.736, 7.669, 1.811], [8.172, 5.72, 8.219], [0.9, 1.307, 5.299], [9.603, 2.801, 7.772], [9.593, 5.625, 1.12], [6.714, 9.588, 3.675], [1.927, 4.633, 1.278], [3.771, 6.455, 7.828], [7.886, 8.174, 1.627], [4.785, 0.673, 8.716], [0.3, 3.959, 3.516], [0.187, 5.195, 6.389], [4.427, 6.519, 1.951], [7.223, 5.256, 2.519], [3.711, 4.401, 3.241], [6.291, 2.231, 1.782], [7.8, 4.3, 5.482], [1.671, 2.08, 9.786], [0.688, 6.558, 9.278]], "B": [[7.454, 1.567, 4.41], [7.025, 1.492, 9.09], [2.693, 4.585, 8.768], [9.631, 7.991, 6.873], [6.268, 7.146, 6.782]], "N": [[8.431, 6.51, 2.066], [1.124, 6.234, 0.925], [3.764, 4.386, 7.814], [4.978, 6.681, 6.337], [3.557, 8.168, 1.969], [8.851, 8.995, 7.415]], "O": [[7.427, 6.424, 6.751], [0.153, 8.04, 5.607], [0.69, 2.318, 3.861], [8.779, 4.311, 7.156], [10.02, 3.958, 1.728], [4.629, 6.633, 9.405], [6.829, 1.188, 3.195], [1.78, 5.932, 5.814], [8.309, 8.892, 3.276], [5.202, 9.149, 4.498], [3.856, 4.13, 5.009], [3.113, 1.715, 8.496], [8.534, 9.034, 0.182], [0.568, 10.16, 4.192], [2.213, 3.826, 9.799], [9.592, 4.808, 4.811], [7.415, 1.899, 0.244], [9.776, 1.113, 1.49], [7.504, 0.422, 5.227], [1.274, 0.389, 9.628], [4.714, 2.985, 2.626], [10.074, 2.669, 9.476], [3.864, 9.585, 9.6], [1.145, 7.372, 3.55], [9.367, 5.506, 9.534], [2.926, 0.471, 3.188], [3.177, 8.101, 7.605], [6.182, 4.058, 6.32], [4.557, 5.973, 3.595], [9.893, 6.688, 7.468], [7.479, 3.599, 1.895], [6.483, 0.079, 9.066], [2.922, 8.358, 5.078], [7.969, 2.725, 4.716], [0.91, 8.27, 9.435], [6.598, 4.807, 8.967], [1.744, 10.119, 7.06], [1.061, 3.791, 7.041], [2.516, 2.037, 5.85], [2.151, 5.851, 8.571], [1.928, 4.463, 3.105], [5.73, 2.209, 8.69], [0.657, 9.092, 1.903], [6.857, 5.19, 4.231], [4.385, 0.263, 6.923], [2.112, 2.058, 1.403], [9.843, 1.577, 6.485], [7.253, 7.118, 9.331], [6.19, 8.452, 7.27], [4.967, 0.946, 1.219], [8.025, 1.65, 8.046], [6.214, 8.817, 1.865], [3.611, 5.06, 1.467], [6.0, 5.96, 1.273]], "Si": [[6.062, 6.11, 9.815], [2.924, 1.008, 7.028], [1.63, 7.37, 5.119]]}}, "run_times": ["melt and quench on the learned potential PET-MAD-S 1.6 (with VASP's single points, to correct its pressure), 6 runs (99 to 101 atoms): 4,164 to 7,810 s each on 4 vCPUs (AMD EPYC).", "r²SCAN+rVV10 relaxation in VASP, 6 runs (99 to 101 atoms): 129 to 277 s each on 16 vCPUs (AMD EPYC, Intel Xeon).", "r²SCAN response to a field in VASP, 4 runs (99 to 101 atoms): 257 to 974 s each on 16 vCPUs (Intel Xeon).", "r²SCAN+rVV10 force constants in VASP, 4 runs (99 to 101 atoms): 289 to 742 s each on 16 vCPUs (AMD EPYC, Intel Xeon).", "r²SCAN+rVV10 elastic constants in VASP, 6 runs (99 to 101 atoms): 430 to 745 s each on 16 vCPUs (AMD EPYC, Intel Xeon).", "HSE06 levels in VASP, 4 runs (99 to 101 atoms): 62 to 134 s each on 16 vCPUs (AMD EPYC, Intel Xeon).", "r²SCAN optical spectrum in VASP, 4 runs (99 to 101 atoms): 140 to 426 s each on 16 vCPUs (AMD EPYC, Intel Xeon)."]}